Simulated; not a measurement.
{"formula": "Tm2Ti2O7", "space_group": "Fd-3m", "property": "point defect", "of": {"defect": "Nb on Ti's site"}, "method": {"name": "HSE06 supercell at one k-point, with the atoms held where r²SCAN left them after a search in PBEsol, and corrected for its size", "program": "VASP 6.6.1, with our DFT code for the band gap and the permittivities, and pydefect 0.10.1 for the correction"}, "notes": ["VASP then ran HSE06 on four of the defect's structures and on the perfect cell, with the atoms held. Those are the states that were stable in r²SCAN or might become so, with any other spin that lay lowest in PBEsol but that neither of the two could hold, and the hybrid hasn't tested any other charge. The valence-band top is the perfect cell's highest level, moved by r²SCAN's step from its k-point to the true top, and the gap of 4.4 eV is HSE06's by our DFT code. The 4f electrons of Tm are held in the core, so any band edge, level or trapping that they would bring is left out.", "Where Nb has a partly filled d or f shell, its levels are less sure, since its structures and spins come from semilocal functionals, and a hybrid too can misplace such a shell.", "Only the nearest neighbours are listed, so longer bonds may be left out.", "In such a compound of Ti, HSE06's gap may be too wide as well as too narrow, and the levels' depths err with it.", "The remaining notes are on the crystal's structure and ground state.", "A real form can lie above another if it is made at high pressure or temperature. DFT can also misrank two forms, as r²SCAN puts rutile above anatase, and hcp Co above bcc.", "Tm is calculated as trivalent, with its 4f electrons held in the core, so their moment and levels are left out. Its PAW file is pslibrary's, regenerated with an added f projector that was set by agreement with VASP.", "Tm's empty 4f level may really lie below the conduction band, and narrow the gap.", "The gap in r²SCAN is usually too narrow, unless a real 4f level lies inside it."], "caution": "Some of these results are doubtful; see the notes after them.", "values": {"host_band_gap_eV": 4.41, "stable_charges": null, "transition_levels": [{"charges": "+1/-1", "above_valence_band_eV": null, "below_conduction_band_eV": null}]}, "structure": {"origin_choice": 2, "cell": {"a": 9.996}, "sites": [["Tm", "16c", 0, 0, 0], ["Ti", "16d", 0.5, 0.5, 0.5], ["O", "8a", 0.125, 0.125, 0.125], ["O", "48f", 0.4176, 0.125, 0.125]], "relaxed_in": "r²SCAN", "starting_structure": "a calculated one from the Materials Project"}, "ground_state": {"method": "r²SCAN", "program": "our DFT code", "energy_above_hull_meV_per_atom": 16, "magnetic_order_without_4f_moments": "none"}, "notes_on_the_results": {"notes": ["Charges from +1 to −1 were calculated, in a supercell of 88 atoms whose images lie 10.0 Å apart. There, at one mean-value k-point, away from Γ, VASP relaxed ten defect structures with PBEsol, and then, with r²SCAN, the best at each charge that the defect held. A relaxation stops, often at its first step in the second functional, once it is predicted to gain under 4 meV more in the first or 8 meV in the second, and that gain is counted. One that runs out of steps may have up to 50 meV left. The size correction (after Kumagai and Oba) uses a static permittivity of over 200.", "The study in r²SCAN has these doubts. At a charge of −1, but for the move of the conduction-band bottom to HSE06's, electrons are bound hardly more deeply than in the perfect crystal, if at all, and may lie on the host. So that charge isn't counted. Whether a charge more negative than +1 is stable isn't known, since that turns on an energy that this method can't give. The hybrid ran only on its structures, so a level beside a charge of −1 isn't settled here either.", "As the Fermi level rises through the gap, the defect's charge seems to go from +1 to −1. (+1/−1) isn't settled, and came out 3.59 eV above the valence-band top and 0.82 eV below the conduction-band bottom. It takes more than one electron at once, but there the charge 0 lies 0.06 eV higher, so near that a negative U isn't shown.", "Counting from the valence-band top, the study from r²SCAN's energies, in the same gap, has (+1/−1) at 3.45 eV. Not all of that study's levels are settled.", "At a charge of +1, it has 6 O at 1.98 Å, where Ti had 6 O at 1.95 Å. At a charge of −1, it has 6 O at 2.00 to 2.07 Å, where Ti had 6 O at 1.95 Å.", "The remaining notes are on the crystal's structure and ground state.", "The crystal lies 16 meV per atom above another structure of this formula, one from the Materials Project in space group P2_1."], "on_the_method": {"known_error": "Twenty donors' levels were 0.13 eV from measured ones on average, but the eight deeper than 0.1 eV were 0.3 off and the worst 1.2."}}, "run_times": {"this_property": ["Our DFT code, r²SCAN single point (22 atoms, 4×4×4 k-mesh): 8 s on 4 vCPUs (AMD EPYC).", "Our DFT code, HSE06 single point with band energies (22 atoms, 3×3×3 k-mesh, bands at 1 k-point): 32 s on 16 vCPUs (AMD EPYC).", "Our DFT code, r²SCAN single point with band energies (22 atoms, 4×4×4 k-mesh, bands at 4 k-points): 5 s on 4 vCPUs (AMD EPYC).", "Our DFT code, r²SCAN DFPT Γ-point phonons, permittivity and Born charges with their ground state (22 atoms, 4×4×4 k-mesh, 6×6×6 k-mesh for the field's response in a reduced basis): 6.0 min on 16 vCPUs (AMD EPYC).", "pydefect, finite-size charge corrections, 18 runs: 2 to 6 s each on 4 vCPUs, summing to 57 s.", "Its runs, timed or not, include those on the perfect crystal, and the semilocal search for the defect's structures."]}}